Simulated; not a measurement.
{"formula": "MnCr3P6Te2O24", "space_group": "P1", "property": "refractive index and optical absorption", "method": {"name": "r²SCAN+U by independent particles, moved to HSE06's gap, without excitons, local fields, phonons or spin–orbit coupling", "program": "dft", "known_error": "We have no test on magnets, and in our tests on 54 other crystals with direct gaps over 1.2 eV, it missed the refractive index measured below the gap by 3% on average."}, "notes": ["In a magnet one shift for all transitions is crude, and those within an ion's own shell, which colour many such crystals, are missing. If p, d or f levels of Te form a band edge, spin–orbit coupling mixes them, which can brighten a weak or forbidden transition, though not one that parity forbids, and can shrink the spread between polarisations.", "Spin–orbit coupling, which is left out, narrows the band gap by an estimated 0.11 eV, and may move the onsets by as much.", "The onsets share the error of HSE06's gap. In our tests on 44 magnetic insulators of 3d metals, HSE06 missed the measured gap, mostly an edge of absorption, by 0.7 eV on average, and was usually too wide.", "Coordinates of k are in the reciprocal axes of the conventional cell.", "The remaining notes are on the crystal's structure and ground state.", "In our tests on oxides, the gap in r²SCAN with a U missed measured ones by 0.5 eV on average, and was about as often too wide as too narrow.", "With spin–orbit coupling a gap in r²SCAN+U is usually too narrow, so it needn't be nearer the real one than the gap without.", "r²SCAN+U can choose the wrong magnetic order, or give one to a crystal that really has none."], "caution": "The crystal's structure or ground state is in some doubt; see the notes after the results.", "values": {"refractive_index_at_long_wavelengths": 1.94, "electronic_permittivity": 3.75, "refractive_index_at_589_nm": 2.02, "refractive_index_at_589_nm_by_polarisation": {"at 31° from a": 1.91, "along b": 1.94, "at 40° from c": 2.19}, "birefringence_at_long_wavelengths": 0.145, "birefringence_at_589_nm": 0.277, "abbe_number": null, "onset_of_direct_absorption_at_1_per_μm_eV": 1.7, "onset_above_band_gap_eV": 0.02, "onset_of_direct_absorption_at_10_per_μm_eV": 2.81, "direct_absorption_at_589_nm_per_μm": 0, "efficiency_of_an_ideal_solar_cell_0.5_μm_thick_by_direct_absorption_percent": 14.6}, "structure": {"cell": {"a": 8.463, "b": 8.495, "c": 8.665, "alpha": 61.42, "beta": 61.84, "gamma": 60.46}, "sites": [["Mn", "1a", 0, 0, 0], ["Cr", "1a", 0.2042, 0.1744, 0.4428], ["Cr", "1a", 0.4981, 0.4684, 0.5409], ["Cr", "1a", 0.7164, 0.6734, 0.9201], ["P", "1a", 0.1055, 0.7662, 0.7539], ["P", "1a", 0.3073, 0.5684, 0.2513], ["P", "1a", 0.4116, 0.0619, 0.7381], ["P", "1a", 0.5871, 0.8654, 0.2401], ["P", "1a", 0.8091, 0.3693, 0.7393], ["P", "1a", 0.8732, 0.2869, 0.2528], ["Te", "1a", 0.3494, 0.3302, 0.966], ["Te", "1a", 0.8712, 0.8406, 0.4343], ["O", "1a", 0.0148, 0.3142, 0.6121], ["O", "1a", 0.0221, 0.2787, 0.3083], ["O", "1a", 0.0541, 0.7732, 0.9415], ["O", "1a", 0.0979, 0.733, 0.248], ["O", "1a", 0.1493, 0.9335, 0.5891], ["O", "1a", 0.2588, 0.0106, 0.9119], ["O", "1a", 0.2923, 0.3979, 0.2441], ["O", "1a", 0.3025, 0.5813, 0.7459], ["O", "1a", 0.3058, 0.541, 0.4376], ["O", "1a", 0.393, 0.1049, 0.5553], ["O", "1a", 0.4083, 0.0494, 0.2398], ["O", "1a", 0.4095, 0.2511, 0.7435], ["O", "1a", 0.4619, 0.6316, 0.0848], ["O", "1a", 0.5546, 0.6981, 0.4077], ["O", "1a", 0.6127, 0.9166, 0.7381], ["O", "1a", 0.6673, 0.8347, 0.057], ["O", "1a", 0.6707, 0.3664, 0.6743], ["O", "1a", 0.6749, 0.312, 0.3901], ["O", "1a", 0.7422, 0.9082, 0.2608], ["O", "1a", 0.7519, 0.5752, 0.7343], ["O", "1a", 0.7843, 0.2345, 0.9362], ["O", "1a", 0.8751, 0.4267, 0.0603], ["O", "1a", 0.9382, 0.0723, 0.2506], ["O", "1a", 0.9618, 0.7188, 0.7378]], "relaxed_in": "r²SCAN+U (U = 1.7 eV on Mn and 1 eV on Cr)", "starting_structure": "a calculated one from the Materials Project"}, "ground_state": {"method": "r²SCAN+U", "program": "dft", "energy_above_hull_meV_per_atom": 95, "magnetic_order": "ferrimagnetic", "kind_of_order_is_decided_in_this_method": false}, "notes_on_the_results": {"notes": ["Every transition is moved up by 0.76 eV, which makes the least direct gap 1.70 eV, as in HSE06. That is also its band gap, to within 0.02 eV.", "The transition across r²SCAN+U's least direct gap, at a point near k = (0.42, 0.66, 0.1), is forbidden or nearly so: its Kane energy 2|p|²/m is under 0.01 eV. No transition at that point up to 3.0 eV higher has a mean Kane energy of 1 eV.", "Some polarisation reaches 1 per μm at 1.70 eV, and each has done so by 2.30 eV. But they don't all reach it at once until 2.55 eV.", "Up to 9 eV, the mean ε₂, smoothed by 0.1 eV, has peaks of 0.81 at 2.5 eV, 0.64 at 3.1 eV and 3.2 at 6.5 eV.", "The mean index rises by 0.0459 from 656 to 486 nm, for an Abbe number of 22.2, which doesn't count, since the crystal absorbs at or near those wavelengths.", "Sunlight (AM1.5G) offers 23.2 mA/cm² above the band gap of 1.68 eV, of which a film 500 nm thick on a mirror, with no reflection at its front, absorbs 11.7. With only the radiative loss of a perfect absorber with that gap, a film's efficiency would be 14.6%.", "The remaining notes are on the crystal's structure and ground state.", "The crystal's relaxation began in space group R3 with 36 atoms in the primitive cell, and didn't keep that symmetry.", "The magnetic order is undecided, since the states that were compared may fill their orbitals differently.", "The ground state's band edges weren't searched for again with spin–orbit coupling, so its gap with that may be too wide."]}, "run_times": {"this_property": ["HSE06 single point with band energies (36 atoms, 3×3×3 k-mesh, bands at 9 k-points, spin-polarised): 3.5 min on 32 vCPUs (Intel Xeon).", "r²SCAN+U single point with independent-particle optics (36 atoms, 108 k-points, 253 bands, k·p interpolation between the k-points, spin-polarised): 3.8 min on 16 vCPUs (AMD EPYC).", "r²SCAN+U single point with independent-particle optics (36 atoms, 108 k-points, 1 k-point for the optics, 65 empty bands, spin-polarised): 6.4 min on 16 vCPUs (Intel Xeon).", "Together these used 4.6 vCPU-hours."]}}